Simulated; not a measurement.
{"formula": "Rb3NpO4(OH)2·H2O", "space_group": "P2_1/c", "property": "band gap", "method": {"name": "HSE06, without phonons or spin–orbit coupling, but for the values that name the coupling", "program": "dft", "known_error": "In our three tests on gaps that end in an empty f level, HSE06 without spin–orbit coupling lay 0 to 1.1 eV above the measured optical gap."}, "notes": ["The change that spin–orbit coupling makes to the gap is from HSE06 made self-consistent with it.", "HSE06's band edges weren't searched for again with the coupling, so its gap with that may really be narrower.", "Coordinates of k are in the reciprocal axes of the conventional cell."], "caution": "The crystal's structure or ground state is in some doubt; see the notes after the results.", "structure": {"cell": {"a": 6.446, "b": 11.266, "c": 13.562, "beta": 116.89}, "sites": [["Rb", "4e", 0.0098, 0.2196, 0.2432], ["Rb", "4e", 0.2602, 0.6222, 0.0534], ["Rb", "4e", 0.4607, 0.54, 0.6324], ["Np", "4e", 0.3719, 0.2058, 0.592], ["O", "4e", 0.0482, 0.1652, 0.0098], ["O", "4e", 0.0591, 0.0197, 0.8615], ["O", "4e", 0.1991, 0.1096, 0.6418], ["O", "4e", 0.2593, 0.1162, 0.4588], ["O", "4e", 0.3131, 0.5739, 0.8244], ["O", "4e", 0.4578, 0.6967, 0.4581], ["O", "4e", 0.4904, 0.2089, 0.227], ["H", "4e", 0.0132, 0.1111, 0.0559], ["H", "4e", 0.0816, 0.5409, 0.7084], ["H", "4e", 0.0594, 0.0776, 0.9181], ["H", "4e", 0.2967, 0.513, 0.871]], "relaxed_in": "r²SCAN", "starting_structure": "a calculated one from the Materials Project"}, "values": {"band_gap_eV": 3.68, "gap_type": "direct", "valence_top_at": "zone-boundary point k = (0.5, 0, 0)", "conduction_bottom_at": "zone-boundary point k = (0.5, 0, 0)", "least_direct_gap_eV": 3.68, "band_gap_with_spin_orbit_eV": 3.31, "least_direct_gap_with_spin_orbit_eV": 3.31}, "ground_state": {"method": "r²SCAN", "program": "dft", "energy_above_hull_meV_per_atom": 0, "band_gap_eV": 1.76, "band_gap_with_spin_orbit_eV": 1.46, "magnetic_order": "none"}, "notes_on_the_results": {"notes": ["The conduction bands are as low at Γ, to within 0.01 eV.", "The remaining notes are on the crystal's structure and ground state.", "The ground state's band edges weren't searched for again with spin–orbit coupling, so its gap with that may be too wide."]}, "run_times": {"this_property": ["HSE06 single point with band energies (60 atoms, 8 k-points, bands at 4 k-points): 5.8 min on 32 vCPUs (AMD EPYC).", "HSE06 single point with band energies (60 atoms, 4 k-points, bands at 1 k-point): 3.6 min on 16 vCPUs (AMD EPYC).", "HSE06+SOC single point with band energies (60 atoms, 4 k-points, bands at 1 k-point): 20 min on 32 vCPUs (Intel Xeon).", "Together these used 15 vCPU-hours."]}}